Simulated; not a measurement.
{"formula": "LiBaB9O15", "space_group": "R3c", "property": "band gap", "method": {"name": "HSE06, without phonons or spin–orbit coupling, but for the values that name the coupling", "program": "dft"}, "values": {"band_gap_eV": 7.45, "gap_type": "direct", "valence_top_at": "Γ", "conduction_bottom_at": "Γ", "least_direct_gap_eV": 7.45, "band_gap_with_spin_orbit_eV": 7.45}, "structure": {"cell": {"a": 11.001, "c": 17.074}, "sites": [["Li", "6a", 0, 0, -0.0001], ["Ba", "6a", 0, 0, 0.2389], ["B", "18b", -0.0014, 0.43, 0.4831], ["B", "18b", 0.0656, 0.2684, 0.4222], ["B", "18b", 0.1296, 0.3984, 0.2111], ["O", "18b", 0.0168, 0.2682, 0.2053], ["O", "18b", 0.079, 0.3972, 0.4273], ["O", "18b", 0.1048, 0.5513, 0.0267], ["O", "18b", 0.1603, 0.4958, 0.1506], ["O", "18b", 0.2184, 0.4405, 0.2729]], "relaxed_in": "r²SCAN", "starting_structure": "a measured one from the Crystallography Open Database"}, "ground_state": {"method": "r²SCAN", "program": "dft", "energy_above_hull_meV_per_atom": 0, "band_gap_eV": 6.24, "magnetic_order": "none"}, "notes_on_the_results": {"notes": ["Spin–orbit coupling doesn't change the gap in r²SCAN on this structure, and so is taken not to change HSE06's."], "on_the_method": {"known_error": "In our tests on 19 crystals other than halides to which it gave over 6 eV, HSE06 missed the measured gap, mostly an edge of absorption, by 0.65 eV on average, and was usually too narrow."}}, "run_times": {"this_property": ["HSE06 single point with band energies (52 atoms, 3×3×3 k-mesh, bands at 3 k-points): 97 s on 16 vCPUs (AMD EPYC).", "r²SCAN+SOC single point with band energies (52 atoms, 3×3×3 k-mesh, with a search for the band edges over many further k-points): 1.9 min on 16 vCPUs (AMD EPYC).", "Together these used 57 vCPU-minutes.", "Of these, the runs added for a study of the band edges with spin–orbit coupling (methods run: r²SCAN+SOC) used 31 vCPU-minutes.", "A calculation may also rest on runs that weren't added for it."]}}